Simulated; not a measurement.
{"series": "dissociative adsorption, as the reaction changes (crystal: Si; face: (001)-2×1; cover of the other sites: none; strain: strained by +3.0% in its plane; at whichever two nearby dimer atoms give the lowest path (bare Si and bare Si))", "what_changes": "the reaction", "about": "These values are gathered from the members' own records, and the series may have further members that aren't given here. A pair of members is compared in the methods that have both. The methods disagree on it if two put it in opposite orders, each by more than any stated margin, and it's otherwise too close to tell if one is within that margin. Signs are counted likewise. A percentage is null where the mean size is within the margin. Agreement between methods doesn't show that they're right.", "quantities": [{"quantity": "the barrier from the lowest earlier minimum on the surface to the saddle, in eV", "methods_and_checks": ["Plane-wave PAW DFT on slabs in the DFT code, with no zero-point terms. A learned potential proposed the structures, r²SCAN+rVV10 converged them, and any other method is a single point on those. This sort of step missed our check against measurements. Against 3 measured activation energies of hydrides' and HCl's sticking on Si(001) and Ge(001), with zero-point terms added and the lowest of our mechanisms for each, r²SCAN+rVV10 was off by 0.33 eV on average (98% of their mean size), and too low in each. On the same structures the error was 0.26 eV (77%) in HSE06-D3(BJ), 0.21 eV (62%) in rev-vdW-DF2, 0.19 eV (57%) in RPBE. An apparent activation energy of sticking is only a rough measure of the saddle's energy from the gas. RPBE has no dispersion term, so can put a state that dispersion binds, as it does a large adsorbed molecule, far too high. The methods' agreement is therefore also counted without it."], "members": [{"member": "Ge₂H₆(g) → GeH₃* + GeH₃*", "note": "Its own record lists a doubt.", "r²SCAN+rVV10": 0.59, "HSE06-D3(BJ)": 0.57, "rev-vdW-DF2": 0.56, "RPBE": 0.66}, {"member": "SiHCl₃(g) → SiHCl₂* + Cl*", "note": "Its own record lists a doubt.", "r²SCAN+rVV10": 0.13, "HSE06-D3(BJ)": 0.09, "rev-vdW-DF2": 0.13, "RPBE": 0.17}, {"member": "SiH₂Cl₂(g) → SiH₂Cl* + Cl*", "note": "Its own record lists a doubt. In one of its states a bare dimer is flat, and the methods disagree on what that costs. The program warned of one of its states in HSE06-D3(BJ).", "r²SCAN+rVV10": 0.02, "HSE06-D3(BJ)": 0.04, "rev-vdW-DF2": 0.0, "RPBE": 0.11}, {"member": "Si₂H₆(g) → SiH₃* + SiH₃*", "note": "Its own record lists a doubt. In one of its states a bare dimer is flat, and the methods disagree on what that costs. The program warned of one of its states in HSE06-D3(BJ).", "r²SCAN+rVV10": 0.5, "HSE06-D3(BJ)": 0.62, "rev-vdW-DF2": 0.6, "RPBE": 0.68}], "agreement": {"margin": 0.03, "all methods but RPBE": {"on_each_member's_sign": {"agree": 3, "disagree": 0, "too_close_to_tell": 1}, "on_each_pair's_order": {"agree": 5, "disagree": 1}}, "all methods": {"on_each_member's_sign": {"agree": 3, "disagree": 0, "too_close_to_tell": 1}, "on_each_pair's_order": {"agree": 5, "disagree": 1}}, "HSE06-D3(BJ) against r²SCAN+rVV10": {"on_each_member's_sign": {"agree": 3, "disagree": 0, "too_close_to_tell": 1}, "on_each_pair's_order": {"agree": 5, "disagree": 1}, "mean_difference": 0.02, "mean_absolute_difference_as_percent_of_the_mean_size": 16.1, "mean_absolute_difference_in_changes_between_members_as_percent_of_their_mean_size": 25.0}, "rev-vdW-DF2 against r²SCAN+rVV10": {"on_each_member's_sign": {"agree": 3, "disagree": 0, "too_close_to_tell": 1}, "on_each_pair's_order": {"agree": 5, "disagree": 1}, "mean_difference": 0.0125, "mean_absolute_difference_as_percent_of_the_mean_size": 12.1, "mean_absolute_difference_in_changes_between_members_as_percent_of_their_mean_size": 19.7}, "RPBE against r²SCAN+rVV10": {"on_each_member's_sign": {"agree": 3, "disagree": 0, "too_close_to_tell": 1}, "on_each_pair's_order": {"agree": 5, "disagree": 0, "too_close_to_tell": 1}, "mean_difference": 0.095, "mean_absolute_difference_as_percent_of_the_mean_size": 30.6, "mean_absolute_difference_in_changes_between_members_as_percent_of_their_mean_size": 21.2}}}, {"quantity": "the largest rise on the whole way from the reactants to the products, any desorption included, in eV", "methods_and_checks": ["Plane-wave PAW DFT on slabs in the DFT code, with no zero-point terms. A learned potential proposed the structures, r²SCAN+rVV10 converged them, and any other method is a single point on those. This sort of step missed our check against measurements. Against 3 measured activation energies of hydrides' and HCl's sticking on Si(001) and Ge(001), with zero-point terms added and the lowest of our mechanisms for each, r²SCAN+rVV10 was off by 0.33 eV on average (98% of their mean size), and too low in each. On the same structures the error was 0.26 eV (77%) in HSE06-D3(BJ), 0.21 eV (62%) in rev-vdW-DF2, 0.19 eV (57%) in RPBE. An apparent activation energy of sticking is only a rough measure of the saddle's energy from the gas. RPBE has no dispersion term, so can put a state that dispersion binds, as it does a large adsorbed molecule, far too high. The methods' agreement is therefore also counted without it."], "members": [{"member": "Ge₂H₆(g) → GeH₃* + GeH₃*", "note": "Its own record lists a doubt.", "r²SCAN+rVV10": 0.59, "HSE06-D3(BJ)": 0.57, "rev-vdW-DF2": 0.56, "RPBE": 0.72}, {"member": "SiHCl₃(g) → SiHCl₂* + Cl*", "note": "Its own record lists a doubt.", "r²SCAN+rVV10": 0.13, "HSE06-D3(BJ)": 0.09, "rev-vdW-DF2": 0.13, "RPBE": 0.33}, {"member": "SiH₂Cl₂(g) → SiH₂Cl* + Cl*", "note": "Its own record lists a doubt. In one of its states a bare dimer is flat, and the methods disagree on what that costs. The program warned of one of its states in HSE06-D3(BJ).", "r²SCAN+rVV10": 0.02, "HSE06-D3(BJ)": 0.04, "rev-vdW-DF2": 0.02, "RPBE": 0.47}, {"member": "Si₂H₆(g) → SiH₃* + SiH₃*", "note": "Its own record lists a doubt. In one of its states a bare dimer is flat, and the methods disagree on what that costs. The program warned of one of its states in HSE06-D3(BJ).", "r²SCAN+rVV10": 0.5, "HSE06-D3(BJ)": 0.62, "rev-vdW-DF2": 0.6, "RPBE": 0.81}], "agreement": {"margin": 0.03, "all methods but RPBE": {"on_each_member's_sign": {"agree": 3, "disagree": 0, "too_close_to_tell": 1}, "on_each_pair's_order": {"agree": 5, "disagree": 1}}, "all methods": {"on_each_member's_sign": {"agree": 3, "disagree": 0, "too_close_to_tell": 1}, "on_each_pair's_order": {"agree": 4, "disagree": 2}}, "HSE06-D3(BJ) against r²SCAN+rVV10": {"on_each_member's_sign": {"agree": 3, "disagree": 0, "too_close_to_tell": 1}, "on_each_pair's_order": {"agree": 5, "disagree": 1}, "mean_difference": 0.02, "mean_absolute_difference_as_percent_of_the_mean_size": 16.1, "mean_absolute_difference_in_changes_between_members_as_percent_of_their_mean_size": 25.0}, "rev-vdW-DF2 against r²SCAN+rVV10": {"on_each_member's_sign": {"agree": 3, "disagree": 0, "too_close_to_tell": 1}, "on_each_pair's_order": {"agree": 5, "disagree": 1}, "mean_difference": 0.0175, "mean_absolute_difference_as_percent_of_the_mean_size": 10.5, "mean_absolute_difference_in_changes_between_members_as_percent_of_their_mean_size": 18.7}, "RPBE against r²SCAN+rVV10": {"on_each_member's_sign": {"agree": 3, "disagree": 0, "too_close_to_tell": 1}, "on_each_pair's_order": {"agree": 4, "disagree": 2}, "mean_difference": 0.273, "mean_absolute_difference_as_percent_of_the_mean_size": 87.9, "mean_absolute_difference_in_changes_between_members_as_percent_of_their_mean_size": 51.4}}}, {"quantity": "the saddle's energy from the gas, in eV", "methods_and_checks": ["Plane-wave PAW DFT on slabs in the DFT code, with no zero-point terms. A learned potential proposed the structures, r²SCAN+rVV10 converged them, and any other method is a single point on those. This sort of step missed our check against measurements. Against 3 measured activation energies of hydrides' and HCl's sticking on Si(001) and Ge(001), with zero-point terms added and the lowest of our mechanisms for each, r²SCAN+rVV10 was off by 0.33 eV on average (98% of their mean size), and too low in each. On the same structures the error was 0.26 eV (77%) in HSE06-D3(BJ), 0.21 eV (62%) in rev-vdW-DF2, 0.19 eV (57%) in RPBE. An apparent activation energy of sticking is only a rough measure of the saddle's energy from the gas. RPBE has no dispersion term, so can put a state that dispersion binds, as it does a large adsorbed molecule, far too high. The methods' agreement is therefore also counted without it."], "members": [{"member": "Ge₂H₆(g) → GeH₃* + GeH₃*", "note": "Its own record lists a doubt.", "r²SCAN+rVV10": -0.12, "HSE06-D3(BJ)": -0.32, "rev-vdW-DF2": -0.12, "RPBE": 0.72}, {"member": "SiHCl₃(g) → SiHCl₂* + Cl*", "note": "Its own record lists a doubt.", "r²SCAN+rVV10": -0.26, "HSE06-D3(BJ)": -0.43, "rev-vdW-DF2": -0.25, "RPBE": 0.33}, {"member": "SiH₂Cl₂(g) → SiH₂Cl* + Cl*", "note": "Its own record lists a doubt. In one of its states a bare dimer is flat, and the methods disagree on what that costs. The program warned of one of its states in HSE06-D3(BJ).", "r²SCAN+rVV10": -0.44, "HSE06-D3(BJ)": -0.56, "rev-vdW-DF2": -0.37, "RPBE": 0.47}, {"member": "Si₂H₆(g) → SiH₃* + SiH₃*", "note": "Its own record lists a doubt. In one of its states a bare dimer is flat, and the methods disagree on what that costs. The program warned of one of its states in HSE06-D3(BJ).", "r²SCAN+rVV10": -0.12, "HSE06-D3(BJ)": -0.19, "rev-vdW-DF2": -0.01, "RPBE": 0.81}], "agreement": {"margin": 0.03, "all methods but RPBE": {"on_each_member's_sign": {"agree": 3, "disagree": 0, "too_close_to_tell": 1}, "on_each_pair's_order": {"agree": 5, "disagree": 0, "too_close_to_tell": 1}}, "all methods": {"on_each_member's_sign": {"agree": 0, "disagree": 4}, "on_each_pair's_order": {"agree": 4, "disagree": 1, "too_close_to_tell": 1}}, "HSE06-D3(BJ) against r²SCAN+rVV10": {"on_each_member's_sign": {"agree": 4, "disagree": 0}, "on_each_pair's_order": {"agree": 5, "disagree": 0, "too_close_to_tell": 1}, "mean_difference": -0.14, "mean_absolute_difference_as_percent_of_the_mean_size": 59.6, "mean_absolute_difference_in_changes_between_members_as_percent_of_their_mean_size": 40.0}, "rev-vdW-DF2 against r²SCAN+rVV10": {"on_each_member's_sign": {"agree": 3, "disagree": 0, "too_close_to_tell": 1}, "on_each_pair's_order": {"agree": 5, "disagree": 0, "too_close_to_tell": 1}, "mean_difference": 0.0475, "mean_absolute_difference_as_percent_of_the_mean_size": 20.2, "mean_absolute_difference_in_changes_between_members_as_percent_of_their_mean_size": 35.5}, "RPBE against r²SCAN+rVV10": {"on_each_member's_sign": {"agree": 0, "disagree": 4}, "on_each_pair's_order": {"agree": 4, "disagree": 1, "too_close_to_tell": 1}, "mean_difference": 0.818, "mean_absolute_difference_as_percent_of_the_mean_size": 347.9, "mean_absolute_difference_in_changes_between_members_as_percent_of_their_mean_size": 99.1}}}, {"quantity": "the adsorption energy, in eV", "methods_and_checks": ["Plane-wave PAW DFT on slabs in the DFT code, with no zero-point terms. A learned potential proposed the structures, r²SCAN+rVV10 converged them, and any other method is a single point on those. This sort of step missed our check against measurements. Against 3 measured activation energies of hydrides' and HCl's sticking on Si(001) and Ge(001), with zero-point terms added and the lowest of our mechanisms for each, r²SCAN+rVV10 was off by 0.33 eV on average (98% of their mean size), and too low in each. On the same structures the error was 0.26 eV (77%) in HSE06-D3(BJ), 0.21 eV (62%) in rev-vdW-DF2, 0.19 eV (57%) in RPBE. An apparent activation energy of sticking is only a rough measure of the saddle's energy from the gas. RPBE has no dispersion term, so can put a state that dispersion binds, as it does a large adsorbed molecule, far too high. The methods' agreement is therefore also counted without it."], "members": [{"member": "Ge₂H₆(g) → GeH₃* + GeH₃*", "note": "Its own record lists a doubt.", "r²SCAN+rVV10": -0.71, "HSE06-D3(BJ)": -0.9, "rev-vdW-DF2": -0.67, "RPBE": 0.07}, {"member": "SiHCl₃(g) → SiHCl₂* + Cl*", "note": "Its own record lists a doubt.", "r²SCAN+rVV10": -0.39, "HSE06-D3(BJ)": -0.52, "rev-vdW-DF2": -0.38, "RPBE": 0.16}, {"member": "SiH₂Cl₂(g) → SiH₂Cl* + Cl*", "note": "Its own record lists a doubt. In one of its states a bare dimer is flat, and the methods disagree on what that costs.", "r²SCAN+rVV10": -0.46, "HSE06-D3(BJ)": -0.6, "rev-vdW-DF2": -0.37, "RPBE": 0.36}, {"member": "Si₂H₆(g) → SiH₃* + SiH₃*", "note": "Its own record lists a doubt. In one of its states a bare dimer is flat, and the methods disagree on what that costs.", "r²SCAN+rVV10": -0.62, "HSE06-D3(BJ)": -0.81, "rev-vdW-DF2": -0.61, "RPBE": 0.13}], "agreement": {"margin": 0.03, "all methods but RPBE": {"on_each_member's_sign": {"agree": 4, "disagree": 0}, "on_each_pair's_order": {"agree": 5, "disagree": 0, "too_close_to_tell": 1}}, "all methods": {"on_each_member's_sign": {"agree": 0, "disagree": 4}, "on_each_pair's_order": {"agree": 4, "disagree": 1, "too_close_to_tell": 1}}, "HSE06-D3(BJ) against r²SCAN+rVV10": {"on_each_member's_sign": {"agree": 4, "disagree": 0}, "on_each_pair's_order": {"agree": 6, "disagree": 0}, "mean_difference": -0.163, "mean_absolute_difference_as_percent_of_the_mean_size": 29.8, "mean_absolute_difference_in_changes_between_members_as_percent_of_their_mean_size": 20.5}, "rev-vdW-DF2 against r²SCAN+rVV10": {"on_each_member's_sign": {"agree": 4, "disagree": 0}, "on_each_pair's_order": {"agree": 5, "disagree": 0, "too_close_to_tell": 1}, "mean_difference": 0.0375, "mean_absolute_difference_as_percent_of_the_mean_size": 6.9, "mean_absolute_difference_in_changes_between_members_as_percent_of_their_mean_size": 24.1}, "RPBE against r²SCAN+rVV10": {"on_each_member's_sign": {"agree": 0, "disagree": 4}, "on_each_pair's_order": {"agree": 4, "disagree": 1, "too_close_to_tell": 1}, "mean_difference": 0.725, "mean_absolute_difference_as_percent_of_the_mean_size": 133.0, "mean_absolute_difference_in_changes_between_members_as_percent_of_their_mean_size": 75.0}}}, {"quantity": "the reaction energy, in eV", "methods_and_checks": ["Plane-wave PAW DFT on slabs in the DFT code, with no zero-point terms. A learned potential proposed the structures, r²SCAN+rVV10 converged them, and any other method is a single point on those. This sort of step missed our check against measurements. Against 3 measured activation energies of hydrides' and HCl's sticking on Si(001) and Ge(001), with zero-point terms added and the lowest of our mechanisms for each, r²SCAN+rVV10 was off by 0.33 eV on average (98% of their mean size), and too low in each. On the same structures the error was 0.26 eV (77%) in HSE06-D3(BJ), 0.21 eV (62%) in rev-vdW-DF2, 0.19 eV (57%) in RPBE. An apparent activation energy of sticking is only a rough measure of the saddle's energy from the gas. RPBE has no dispersion term, so can put a state that dispersion binds, as it does a large adsorbed molecule, far too high. The methods' agreement is therefore also counted without it."], "members": [{"member": "Ge₂H₆(g) → GeH₃* + GeH₃*", "note": "Its own record lists a doubt.", "r²SCAN+rVV10": -2.67, "HSE06-D3(BJ)": -2.75, "rev-vdW-DF2": -2.42, "RPBE": -1.8}, {"member": "SiHCl₃(g) → SiHCl₂* + Cl*", "note": "Its own record lists a doubt.", "r²SCAN+rVV10": -2.49, "HSE06-D3(BJ)": -2.67, "rev-vdW-DF2": -2.33, "RPBE": -1.6}, {"member": "SiH₂Cl₂(g) → SiH₂Cl* + Cl*", "note": "Its own record lists a doubt. In one of its states a bare dimer is flat, and the methods disagree on what that costs.", "r²SCAN+rVV10": -2.47, "HSE06-D3(BJ)": -2.55, "rev-vdW-DF2": -2.27, "RPBE": -1.59}, {"member": "Si₂H₆(g) → SiH₃* + SiH₃*", "note": "Its own record lists a doubt. In one of its states a bare dimer is flat, and the methods disagree on what that costs.", "r²SCAN+rVV10": -2.67, "HSE06-D3(BJ)": -2.75, "rev-vdW-DF2": -2.45, "RPBE": -1.83}], "agreement": {"margin": 0.03, "all methods but RPBE": {"on_each_member's_sign": {"agree": 4, "disagree": 0}, "on_each_pair's_order": {"agree": 4, "disagree": 0, "too_close_to_tell": 2}}, "all methods": {"on_each_member's_sign": {"agree": 4, "disagree": 0}, "on_each_pair's_order": {"agree": 4, "disagree": 0, "too_close_to_tell": 2}}, "HSE06-D3(BJ) against r²SCAN+rVV10": {"on_each_member's_sign": {"agree": 4, "disagree": 0}, "on_each_pair's_order": {"agree": 4, "disagree": 0, "too_close_to_tell": 2}, "mean_difference": -0.105, "mean_absolute_difference_as_percent_of_the_mean_size": 4.1, "mean_absolute_difference_in_changes_between_members_as_percent_of_their_mean_size": 38.5}, "rev-vdW-DF2 against r²SCAN+rVV10": {"on_each_member's_sign": {"agree": 4, "disagree": 0}, "on_each_pair's_order": {"agree": 4, "disagree": 0, "too_close_to_tell": 2}, "mean_difference": 0.208, "mean_absolute_difference_as_percent_of_the_mean_size": 8.1, "mean_absolute_difference_in_changes_between_members_as_percent_of_their_mean_size": 37.2}, "RPBE against r²SCAN+rVV10": {"on_each_member's_sign": {"agree": 4, "disagree": 0}, "on_each_pair's_order": {"agree": 4, "disagree": 0, "too_close_to_tell": 2}, "mean_difference": 0.87, "mean_absolute_difference_as_percent_of_the_mean_size": 33.8, "mean_absolute_difference_in_changes_between_members_as_percent_of_their_mean_size": 20.5}}}]}